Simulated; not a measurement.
{"formula": "B2O3", "space_group": "Cmc2_1", "property": "point defect", "of": {"defect": "interstitial O"}, "method": {"name": "HSE06 supercell at one k-point, with the atoms held where r²SCAN left them after a search in PBEsol, and corrected for its size", "program": "VASP 6.6.1, with our DFT code for the band gap and the permittivities, and pydefect 0.10.1 for the correction"}, "notes": ["Charges from +2 to −2 were calculated, in a supercell of 120 atoms whose images lie 10.0 Å apart. There, at one mean-value k-point, away from Γ, VASP relaxed 19 defect structures with PBEsol, and then, with r²SCAN, the best at each charge that the defect held. A relaxation stops, often at its first step in the second functional, once it is predicted to gain under 4 meV more in the first or 8 meV in the second, and that gain is counted. One that runs out of steps may have up to 50 meV left. The size correction (after Kumagai and Oba) uses a static permittivity of 6.1 to 6.3 by axis.", "Each charge's spin was chosen at a k-point that splits degenerate levels, and in PBEsol unless another came close there, so a higher one may be the true one. Only its likeliest places were calculated, so a lower one may have been missed. Only the nearest neighbours are listed, so longer bonds may be left out.", "The remaining notes are on the crystal's structure and ground state.", "The measured crystal that matches it was made under high pressure, and may be only metastable at normal pressure.", "A real form can lie above another if it is made at high pressure or temperature. DFT can also misrank two forms, as r²SCAN puts rutile above anatase, and hcp Co above bcc.", "The gap in r²SCAN is typically 20 to 30% too narrow, by our tests."], "caution": "Some of these results are doubtful; see the notes after them.", "structure": {"cell": {"a": 7.809, "b": 4.617, "c": 4.132}, "sites": [["B", "8b", 0.1651, 0.1591, 0], ["O", "4a", 0, 0.2453, 0.9325], ["O", "8b", 0.2091, 0.1304, 0.3505]], "relaxed_in": "r²SCAN", "starting_structure": "a measured one from the Crystallography Open Database"}, "values": {"host_band_gap_eV": 10.64, "stable_charges": [1, 0, -2], "transition_levels": [{"charges": "+1/0", "above_valence_band_eV": 2.41, "below_conduction_band_eV": 8.23}, {"charges": "0/-2", "above_valence_band_eV": 4.43, "below_conduction_band_eV": 6.21}]}, "ground_state": {"method": "r²SCAN", "program": "our DFT code", "energy_above_hull_meV_per_atom": 11, "magnetic_order": "none"}, "notes_on_the_results": {"notes": ["VASP then ran HSE06 on five of the defect's structures and on the perfect cell, with the atoms held. Those are the states that were stable in r²SCAN or might become so, and the hybrid hasn't tested any other charge. The valence-band top is the perfect cell's highest level, moved by r²SCAN's step from its k-point to the true top, and the gap of 10.6 eV is HSE06's by our DFT code.", "As the Fermi level rises through the gap, the defect's charge goes from +1 to 0, then −2. (+1/0) lies 2.41 eV above the valence-band top and 8.23 eV below the conduction-band bottom. (0/−2) lies 4.43 eV above the valence-band top and 6.21 eV below the conduction-band bottom. It takes more than one electron at once (negative U), and there the charge −1 lies 0.36 eV higher.", "Counting from the valence-band top, the study from r²SCAN's energies, in the same gap, has (+2/+1) at 0.26 eV; (+1/0) at 2.61 eV; (0/−2) at 4.40 eV.", "At a charge of −2, it has 2 B at 1.38 to 1.42 Å, and one O atom has moved 0.8 Å away from it. At a charge of 0, it has 1 B at 1.37 Å and 1 O at 1.41 Å. At a charge of +1, with one unpaired electron and 74% of the atoms' spin on one O, it has 1 O at 1.36 Å.", "At a charge of +2, HSE06 leaves a force of 1.5 eV/Å, net of any in the perfect cell, on an atom of a localised state that misses being stable by 0.23 eV, so that state might gain up to some tenths of an eV by relaxing.", "HSE06 often makes so wide a gap too narrow, by a few tenths of an eV or, in the widest, by over 2 eV, so levels may lie further from one edge or both than is given, and one just inside the true gap may be missed.", "The remaining notes are on the crystal's structure and ground state.", "The crystal lies 11 meV per atom above another structure of this formula, a measured one (COD 1510796) in space group P3_121."], "on_the_method": {"known_error": "This sort of defect wasn't checked systematically, but donors' levels deeper than 0.1 eV were 0.3 eV from measured ones on average, and anion vacancies' 0.5 eV."}}, "run_times": {"this_property": ["Our DFT code, r²SCAN single point (10 atoms, 120 k-points): 6 s on 4 vCPUs (AMD EPYC).", "Our DFT code, HSE06 single point with band energies (10 atoms, 64 k-points, bands at 4 k-points): 16 s on 16 vCPUs (AMD EPYC).", "Our DFT code, r²SCAN single point with band energies (10 atoms, 7×7×7 k-mesh, bands at 4 k-points): 8 s on 4 vCPUs (AMD EPYC).", "Our DFT code, r²SCAN DFPT Γ-point phonons, permittivity and Born charges with their ground state (10 atoms, 120 k-points, further k-points of its own for the field's response): 11 s on 16 vCPUs (AMD EPYC).", "pydefect, finite-size charge corrections, 21 runs: 2 to 6 s each on 4 vCPUs, summing to 57 s.", "Its runs, timed or not, include those on the perfect crystal, and the semilocal search for the defect's structures."]}}